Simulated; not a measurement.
{"material": "Hg₀.₅Zn₀.₅S₀.₃₁₂₅Se₀.₆₈₇₅/In₀.₉₃₇₅Ga₀.₀₆₂₅P₀.₉₃₇₅Sb₀.₀₆₂₅ on InP(110)", "family": "junctions between semiconductors of different families", "design": {"substrate": "InP", "face": "110", "first": "Hg0.5Zn0.5S0.3125Se0.6875", "second": "In0.9375Ga0.0625P0.9375Sb0.0625"}, "junction": "Hg₀.₅Zn₀.₅S₀.₃₁₂₅Se₀.₆₈₇₅/In₀.₉₃₇₅Ga₀.₀₆₂₅P₀.₉₃₇₅Sb₀.₀₆₂₅ on InP(110)", "substrate": "InP", "face": "110", "method": "VASP. Each layer is strained to the substrate's lattice and relaxed in r²SCAN+rVV10. Its band edges are HSE06's, plus the shift that spin–orbit coupling gives the valence edge in r²SCAN. A superlattice of the two, relaxed in r²SCAN, lines them up. An alloy's conduction edge is the centre of its lowest unfolded valley. Its valence edge comes from the centre of its cell's three top levels, split again by the standard three-band formula, with its parents' calculated splitting under this strain and the cell's own strength of spin–orbit coupling.", "check_against_measurements": {"summary": "Against 14 measured junctions between families, the barrier for holes missed by 0.38 eV on average and by up to 0.75. Ten have germanium or its tin alloy as one side, six of them from one laboratory, and all ten steps came out too large in size. Only two join a III–V to a II–VI, and both came out about 0.2 eV too small. The other two, with silicon and copper chloride, came out 0.6 eV too small, and silicon-rich layers were left out of these rules after that was seen. Ten were measured on (001), where the offset depends on the interface's make-up, and all were calculated on (110). Barriers for electrons missed by 0.34 on average, their changes were no better than predicting none, and the gaps weren't scored.", "properties": {"barrier for holes": {"bar": "missed, with values 0.38 eV off on average against a bar of 0.34, though its error in a change is 0.17 where predicting no change has 0.49", "least_change_taken_as_resolved": "0.65 eV"}}, "failed": {"barrier for electrons": "an error in a change of 0.34 eV, against a bar of 0.17 and 0.33 for predicting no change"}}, "limits": "The atoms are at rest and the interfaces abrupt. Each layer is taken as coherent and uniform, whether or not it could be grown so. This method's gaps are mostly too small, by up to about 0.3 eV in cubic III–V compounds, 0.5 in cubic II–VI ones and 0.9 in ZnO, so it can close a narrow gap that is really open. Real interfaces between families mix and dope each other, which is left out. Against the centre of the top levels in cells of 256 atoms, in r²SCAN without spin–orbit coupling, an alloy's valence edge was mostly within 0.04 eV, but up to 0.12 too low in alloys of very unlike anions, whose highest, partly localised level lay up to 0.18 above it. The small cell also mixes the valleys, so the conduction edge can lie 0.3 eV above the cell's lowest level, and is then uncertain by about 0.1.", "definition": "A barrier is the step in energy that a carrier meets in passing from the first layer into the second, as the mean of the superlattice's two interfaces. For electrons it is the second layer's conduction edge less the first's, and for holes the first layer's valence edge less the second's.", "barriers_eV": {"HSE06": {"electrons": 0.459, "holes": -0.258}, "HSE06 with spin–orbit coupling": {"electrons": 0.459, "holes": -0.272}}, "alignment_as_calculated": "of type II, with electrons in the first layer and holes in the second, whose edges lie 0.66 eV apart, though its smaller barrier is near enough to zero for the method's error to change the type", "first_layer": {"material": "Hg0.5Zn0.5S0.3125Se0.6875", "cell": "one special quasirandom structure of 32 atoms", "unstrained_a_by_Vegards_law_A": 5.822, "mean_strain_in_plane_percent": 1.08, "strain_along_growth_axis_percent": -1.39, "mean_tensile_stress_in_plane_GPa": 1.2, "mean_bond_lengths_A": {"Hg–S": 2.581, "Hg–Se": 2.659, "Zn–S": 2.358, "Zn–Se": 2.467}, "band_gap_eV": {"HSE06": 0.988, "HSE06 with spin–orbit coupling": 0.935}, "HSE06_valleys_above_conduction_edge_eV": {"Γ": [0.0], "L": [1.55, 1.56, 1.72, 1.7], "X": [2.63, 2.63, 2.56], "Δ": [2.7, 2.7, 2.59]}, "splitting_of_top_two_valence_bands_from_its_parents_under_this_strain_eV": 0.065, "small_cells_own_highest_level_above_the_valence_edge_eV": 0.073, "structure_before_relaxing": {"cell_A": [[8.323, 0.0, 0.0], [0.0, 11.77, 0.0], [0.0, 0.0, 8.181]], "symbols": ["Hg", "S", "Zn", "S", "Zn", "Se", "Hg", "S", "Hg", "Se", "Hg", "Se", "Hg", "Se", "Hg", "Se", "Zn", "Se", "Zn", "S", "Zn", "Se", "Zn", "Se", "Hg", "S", "Zn", "Se", "Zn", "Se", "Hg", "Se"], "positions_A": [[0.0, 0.0, 1.023], [0.0, 1.471, 3.068], [2.081, 2.942, 3.068], [2.081, 4.414, 1.023], [0.0, 0.0, 5.113], [0.0, 1.471, 7.158], [2.081, 2.942, 7.158], [2.081, 4.414, 5.113], [0.0, 5.885, 1.023], [0.0, 7.356, 3.068], [2.081, 8.828, 3.068], [2.081, 10.299, 1.023], [0.0, 5.885, 5.113], [0.0, 7.356, 7.158], [2.081, 8.828, 7.158], [2.081, 10.299, 5.113], [4.161, 0.0, 1.023], [4.161, 1.471, 3.068], [6.242, 2.942, 3.068], [6.242, 4.414, 1.023], [4.161, 0.0, 5.113], [4.161, 1.471, 7.158], [6.242, 2.942, 7.158], [6.242, 4.414, 5.113], [4.161, 5.885, 1.023], [4.161, 7.356, 3.068], [6.242, 8.828, 3.068], [6.242, 10.299, 1.023], [4.161, 5.885, 5.113], [4.161, 7.356, 7.158], [6.242, 8.828, 7.158], [6.242, 10.299, 5.113]]}, "structure_after_relaxing": {"cell_A": [[8.323, 0.0, 0.0], [0.0, 11.77, 0.0], [0.0, 0.0, 8.119]], "symbols": ["Hg", "S", "Zn", "S", "Zn", "Se", "Hg", "S", "Hg", "Se", "Hg", "Se", "Hg", "Se", "Hg", "Se", "Zn", "Se", "Zn", "S", "Zn", "Se", "Zn", "Se", "Hg", "S", "Zn", "Se", "Zn", "Se", "Hg", "Se"], "positions_A": [[-0.06, 0.079, 1.118], [0.009, 1.684, 3.165], [2.052, 2.928, 3.077], [2.087, 4.264, 1.165], [-0.038, 0.171, 4.959], [-0.109, 1.542, 6.999], [2.154, 2.959, 7.054], [2.222, 4.404, 4.903], [-0.048, 5.671, 1.084], [-0.119, 7.477, 3.039], [2.202, 8.772, 3.101], [2.197, 10.461, 1.043], [0.004, 5.702, 5.026], [0.008, 7.312, 7.124], [2.127, 8.888, 7.036], [2.068, 10.628, 5.035], [4.184, 0.087, 1.074], [4.153, 1.555, 3.037], [6.275, 2.863, 3.033], [6.229, 4.129, 1.047], [4.194, 0.105, 5.017], [4.301, 1.397, 7.115], [6.208, 2.932, 7.145], [6.096, 4.272, 5.062], [4.2, 5.749, 1.118], [4.311, 7.312, 3.183], [6.141, 8.806, 3.103], [6.086, 10.311, 1.155], [4.134, 5.776, 4.961], [4.152, 7.165, 6.988], [6.204, 8.892, 7.03], [6.245, 10.485, 4.911]]}}, "second_layer": {"material": "In0.9375Ga0.0625P0.9375Sb0.0625", "cell": "one special quasirandom structure of 32 atoms", "unstrained_a_by_Vegards_law_A": 5.897, "mean_strain_in_plane_percent": -0.2, "strain_along_growth_axis_percent": 0.14, "mean_tensile_stress_in_plane_GPa": -0.3, "mean_bond_lengths_A": {"Ga–P": 2.413, "In–P": 2.551, "In–Sb": 2.723}, "band_gap_eV": {"HSE06": 1.189, "HSE06 with spin–orbit coupling": 1.122}, "HSE06_valleys_above_conduction_edge_eV": {"Γ": [0.0], "L": [0.82, 0.82, 0.78, 0.79], "X": [1.02, 1.02, 0.99], "Δ": [1.07, 1.07, 1.04]}, "splitting_of_top_two_valence_bands_from_its_parents_under_this_strain_eV": 0.015, "small_cells_own_highest_level_above_the_valence_edge_eV": 0.018, "structure_before_relaxing": {"cell_A": [[8.323, 0.0, 0.0], [0.0, 11.77, 0.0], [0.0, 0.0, 8.35]], "symbols": ["In", "P", "In", "P", "In", "P", "In", "P", "In", "P", "In", "P", "In", "P", "In", "P", "In", "P", "In", "P", "In", "P", "In", "P", "In", "P", "In", "P", "Ga", "P", "In", "Sb"], "positions_A": [[0.0, 0.0, 1.044], [0.0, 1.471, 3.131], [2.081, 2.942, 3.131], [2.081, 4.414, 1.044], [0.0, 0.0, 5.219], [0.0, 1.471, 7.306], [2.081, 2.942, 7.306], [2.081, 4.414, 5.219], [0.0, 5.885, 1.044], [0.0, 7.356, 3.131], [2.081, 8.828, 3.131], [2.081, 10.299, 1.044], [0.0, 5.885, 5.219], [0.0, 7.356, 7.306], [2.081, 8.828, 7.306], [2.081, 10.299, 5.219], [4.161, 0.0, 1.044], [4.161, 1.471, 3.131], [6.242, 2.942, 3.131], [6.242, 4.414, 1.044], [4.161, 0.0, 5.219], [4.161, 1.471, 7.306], [6.242, 2.942, 7.306], [6.242, 4.414, 5.219], [4.161, 5.885, 1.044], [4.161, 7.356, 3.131], [6.242, 8.828, 3.131], [6.242, 10.299, 1.044], [4.161, 5.885, 5.219], [4.161, 7.356, 7.306], [6.242, 8.828, 7.306], [6.242, 10.299, 5.219]]}, "structure_after_relaxing": {"cell_A": [[8.323, 0.0, 0.0], [0.0, 11.77, 0.0], [0.0, 0.0, 8.351]], "symbols": ["In", "P", "In", "P", "In", "P", "In", "P", "In", "P", "In", "P", "In", "P", "In", "P", "In", "P", "In", "P", "In", "P", "In", "P", "In", "P", "In", "P", "Ga", "P", "In", "Sb"], "positions_A": [[0.005, -0.002, 1.044], [0.02, 1.54, 3.112], [2.1, 3.01, 3.134], [2.082, 4.416, 1.044], [0.127, 0.129, 5.219], [0.02, 1.54, 7.326], [2.1, 3.01, 7.305], [2.179, 4.502, 5.219], [0.017, 5.852, 1.044], [0.027, 7.315, 3.112], [2.102, 8.801, 3.147], [2.091, 10.265, 1.044], [-0.003, 5.883, 5.219], [0.027, 7.315, 7.327], [2.102, 8.801, 7.292], [2.081, 10.295, 5.219], [4.156, -0.01, 1.044], [4.142, 1.508, 3.102], [6.223, 2.978, 3.152], [6.242, 4.413, 1.044], [4.037, 0.121, 5.219], [4.142, 1.508, 7.337], [6.223, 2.979, 7.287], [6.14, 4.501, 5.219], [4.145, 5.856, 1.044], [4.134, 7.225, 3.217], [6.22, 8.682, 3.028], [6.232, 10.267, 1.044], [4.159, 5.873, 5.22], [4.134, 7.226, 7.222], [6.22, 8.682, 7.411], [6.246, 10.302, 5.219]]}}, "superlattice_before_relaxing": {"cell_A": [[8.323, 0.0, 0.0], [0.0, 11.77, 0.0], [0.0, 0.0, 32.94]], "symbols": ["Hg", "S", "Zn", "S", "Zn", "Se", "Hg", "S", "Hg", "Se", "Hg", "Se", "Hg", "Se", "Hg", "Se", "Zn", "Se", "Zn", "S", "Zn", "Se", "Zn", "Se", "Hg", "S", "Zn", "Se", "Zn", "Se", "Hg", "Se", "Hg", "S", "Zn", "S", "Zn", "Se", "Hg", "S", "Hg", "Se", "Hg", "Se", "Hg", "Se", "Hg", "Se", "Zn", "Se", "Zn", "S", "Zn", "Se", "Zn", "Se", "Hg", "S", "Zn", "Se", "Zn", "Se", "Hg", "Se", "In", "P", "In", "P", "In", "P", "In", "P", "In", "P", "In", "P", "In", "P", "In", "P", "In", "P", "In", "P", "In", "P", "In", "P", "In", "P", "In", "P", "Ga", "P", "In", "Sb", "In", "P", "In", "P", "In", "P", "In", "P", "In", "P", "In", "P", "In", "P", "In", "P", "In", "P", "In", "P", "In", "P", "In", "P", "In", "P", "In", "P", "Ga", "P", "In", "Sb"], "positions_A": [[8.263, 0.079, 1.118], [0.009, 1.684, 3.165], [2.052, 2.928, 3.077], [2.087, 4.264, 1.165], [8.285, 0.171, 4.959], [8.213, 1.542, 6.999], [2.154, 2.959, 7.054], [2.222, 4.404, 4.903], [8.275, 5.671, 1.084], [8.204, 7.477, 3.039], [2.202, 8.772, 3.101], [2.197, 10.461, 1.043], [0.004, 5.702, 5.026], [0.008, 7.312, 7.124], [2.127, 8.888, 7.036], [2.068, 10.628, 5.035], [4.184, 0.087, 1.074], [4.153, 1.555, 3.037], [6.275, 2.863, 3.033], [6.229, 4.129, 1.047], [4.194, 0.105, 5.017], [4.301, 1.397, 7.115], [6.208, 2.932, 7.145], [6.096, 4.272, 5.062], [4.2, 5.749, 1.118], [4.311, 7.312, 3.183], [6.141, 8.806, 3.103], [6.086, 10.311, 1.155], [4.134, 5.776, 4.961], [4.152, 7.165, 6.988], [6.204, 8.892, 7.03], [6.245, 10.485, 4.911], [8.263, 0.079, 9.237], [0.009, 1.684, 11.284], [2.052, 2.928, 11.197], [2.087, 4.264, 9.284], [8.285, 0.171, 13.078], [8.213, 1.542, 15.118], [2.154, 2.959, 15.173], [2.222, 4.404, 13.023], [8.275, 5.671, 9.203], [8.204, 7.477, 11.158], [2.202, 8.772, 11.22], [2.197, 10.461, 9.162], [0.004, 5.702, 13.145], [0.008, 7.312, 15.243], [2.127, 8.888, 15.155], [2.068, 10.628, 13.154], [4.184, 0.087, 9.193], [4.153, 1.555, 11.156], [6.275, 2.863, 11.152], [6.229, 4.129, 9.166], [4.194, 0.105, 13.136], [4.301, 1.397, 15.234], [6.208, 2.932, 15.264], [6.096, 4.272, 13.181], [4.2, 5.749, 9.237], [4.311, 7.312, 11.302], [6.141, 8.806, 11.222], [6.086, 10.311, 9.274], [4.134, 5.776, 13.08], [4.152, 7.165, 15.107], [6.204, 8.892, 15.149], [6.245, 10.485, 13.03], [0.005, 11.768, 17.282], [0.02, 1.54, 19.351], [2.1, 3.01, 19.372], [2.082, 4.416, 17.282], [0.127, 0.129, 21.458], [0.02, 1.54, 23.564], [2.1, 3.01, 23.544], [2.179, 4.502, 21.458], [0.017, 5.852, 17.282], [0.027, 7.315, 19.35], [2.102, 8.801, 19.385], [2.091, 10.265, 17.282], [8.32, 5.883, 21.458], [0.027, 7.315, 23.565], [2.102, 8.801, 23.53], [2.081, 10.295, 21.458], [4.156, 11.76, 17.282], [4.142, 1.508, 19.34], [6.223, 2.978, 19.39], [6.242, 4.413, 17.282], [4.037, 0.121, 21.458], [4.142, 1.508, 23.575], [6.223, 2.979, 23.525], [6.14, 4.501, 21.458], [4.145, 5.856, 17.282], [4.134, 7.225, 19.456], [6.22, 8.682, 19.267], [6.232, 10.267, 17.282], [4.159, 5.873, 21.458], [4.134, 7.226, 23.46], [6.22, 8.682, 23.649], [6.246, 10.302, 21.458], [0.005, 11.768, 25.633], [0.02, 1.54, 27.702], [2.1, 3.01, 27.723], [2.082, 4.416, 25.633], [0.127, 0.129, 29.809], [0.02, 1.54, 31.916], [2.1, 3.01, 31.895], [2.179, 4.502, 29.809], [0.017, 5.852, 25.633], [0.027, 7.315, 27.702], [2.102, 8.801, 27.736], [2.091, 10.265, 25.633], [8.32, 5.883, 29.809], [0.027, 7.315, 31.916], [2.102, 8.801, 31.881], [2.081, 10.295, 29.809], [4.156, 11.76, 25.633], [4.142, 1.508, 27.691], [6.223, 2.978, 27.741], [6.242, 4.413, 25.633], [4.037, 0.121, 29.809], [4.142, 1.508, 31.926], [6.223, 2.979, 31.877], [6.14, 4.501, 29.809], [4.145, 5.856, 25.633], [4.134, 7.225, 27.807], [6.22, 8.682, 27.618], [6.232, 10.267, 25.633], [4.159, 5.873, 29.809], [4.134, 7.226, 31.812], [6.22, 8.682, 32.0], [6.246, 10.302, 29.809]]}, "superlattice_after_relaxing": {"cell_A": [[8.323, 0.0, 0.0], [0.0, 11.77, 0.0], [0.0, 0.0, 32.94]], "symbols": ["Hg", "S", "Zn", "S", "Zn", "Se", "Hg", "S", "Hg", "Se", "Hg", "Se", "Hg", "Se", "Hg", "Se", "Zn", "Se", "Zn", "S", "Zn", "Se", "Zn", "Se", "Hg", "S", "Zn", "Se", "Zn", "Se", "Hg", "Se", "Hg", "S", "Zn", "S", "Zn", "Se", "Hg", "S", "Hg", "Se", "Hg", "Se", "Hg", "Se", "Hg", "Se", "Zn", "Se", "Zn", "S", "Zn", "Se", "Zn", "Se", "Hg", "S", "Zn", "Se", "Zn", "Se", "Hg", "Se", "In", "P", "In", "P", "In", "P", "In", "P", "In", "P", "In", "P", "In", "P", "In", "P", "In", "P", "In", "P", "In", "P", "In", "P", "In", "P", "In", "P", "Ga", "P", "In", "Sb", "In", "P", "In", "P", "In", "P", "In", "P", "In", "P", "In", "P", "In", "P", "In", "P", "In", "P", "In", "P", "In", "P", "In", "P", "In", "P", "In", "P", "Ga", "P", "In", "Sb"], "positions_A": [[8.272, 0.19, 0.871], [0.01, 1.591, 3.12], [2.053, 2.845, 3.07], [2.094, 4.275, 1.202], [8.284, 0.11, 4.935], [8.21, 1.46, 6.987], [2.147, 2.871, 7.041], [2.23, 4.323, 4.887], [8.321, 5.788, 0.842], [8.192, 7.397, 3.016], [2.181, 8.684, 3.115], [2.183, 10.358, 0.975], [0.01, 5.615, 4.987], [0.024, 7.232, 7.09], [2.126, 8.836, 7.026], [2.071, 10.565, 5.005], [4.173, 0.06, 0.951], [4.159, 1.465, 2.993], [6.282, 2.803, 3.04], [6.243, 4.223, 1.147], [4.197, 0.043, 4.998], [4.302, 1.321, 7.098], [6.21, 2.86, 7.132], [6.092, 4.203, 5.06], [4.175, 5.888, 0.896], [4.308, 7.251, 3.151], [6.144, 8.743, 3.131], [6.12, 10.266, 1.163], [4.134, 5.718, 4.932], [4.148, 7.1, 6.963], [6.219, 8.801, 7.016], [6.246, 10.424, 4.914], [8.27, -0.003, 9.235], [0.011, 1.608, 11.291], [2.053, 2.859, 11.174], [2.082, 4.189, 9.26], [8.294, 0.07, 13.064], [8.215, 1.441, 15.143], [2.118, 3.042, 15.28], [2.234, 4.326, 12.998], [8.279, 5.614, 9.184], [8.205, 7.393, 11.159], [2.198, 8.7, 11.256], [2.2, 10.375, 9.172], [0.019, 5.603, 13.133], [-0.006, 7.329, 15.177], [2.117, 8.978, 15.424], [2.069, 10.521, 13.203], [4.187, 0.003, 9.171], [4.154, 1.483, 11.127], [6.277, 2.797, 11.123], [6.234, 4.064, 9.145], [4.185, 0.001, 13.078], [4.27, 1.393, 15.141], [6.215, 2.926, 15.287], [6.098, 4.201, 13.155], [4.19, 5.676, 9.208], [4.309, 7.233, 11.284], [6.143, 8.721, 11.191], [6.091, 10.231, 9.252], [4.135, 5.72, 13.076], [4.152, 7.217, 15.069], [6.199, 9.033, 15.258], [6.244, 10.408, 12.982], [-0.025, 11.806, 17.4], [0.014, 1.638, 19.395], [2.093, 3.101, 19.386], [2.069, 4.47, 17.275], [0.127, 0.181, 21.471], [0.018, 1.594, 23.574], [2.1, 3.062, 23.57], [2.175, 4.565, 21.493], [-0.047, 5.83, 17.305], [0.019, 7.334, 19.351], [2.095, 8.825, 19.434], [2.083, 10.389, 17.435], [8.314, 5.94, 21.48], [0.023, 7.375, 23.579], [2.1, 8.857, 23.559], [2.077, 10.341, 21.492], [4.172, 11.803, 17.404], [4.137, 1.609, 19.392], [6.219, 3.071, 19.387], [6.231, 4.336, 17.18], [4.033, 0.169, 21.478], [4.14, 1.556, 23.597], [6.219, 3.029, 23.536], [6.136, 4.562, 21.477], [4.185, 5.828, 17.317], [4.132, 7.251, 19.462], [6.216, 8.7, 19.275], [6.225, 10.334, 17.343], [4.157, 5.928, 21.483], [4.134, 7.288, 23.476], [6.218, 8.748, 23.668], [6.244, 10.348, 21.458], [0.002, 11.824, 25.637], [0.02, 1.595, 27.697], [2.104, 3.059, 27.761], [2.085, 4.467, 25.665], [0.137, 0.189, 29.801], [0.03, 1.678, 31.841], [2.159, 3.044, 31.945], [2.191, 4.553, 29.856], [0.014, 5.9, 25.635], [0.028, 7.368, 27.695], [2.103, 8.854, 27.73], [2.091, 10.329, 25.646], [8.325, 5.931, 29.791], [0.038, 7.35, 31.887], [2.116, 8.81, 31.808], [2.091, 10.357, 29.789], [4.159, 11.817, 25.661], [4.146, 1.558, 27.723], [6.224, 3.031, 27.765], [6.24, 4.46, 25.65], [4.041, 0.193, 29.858], [4.148, 1.492, 32.022], [6.179, 2.99, 31.873], [6.137, 4.558, 29.836], [4.15, 5.908, 25.637], [4.139, 7.288, 27.798], [6.226, 8.749, 27.66], [6.232, 10.322, 25.663], [4.162, 5.92, 29.779], [4.138, 7.242, 31.77], [6.221, 8.673, 32.013], [6.25, 10.363, 29.869]]}, "run_times": ["r²SCAN+rVV10 relaxation of a strained layer in VASP, 2 runs (32 atoms): 1,803 to 3,497 s each on 16 vCPUs (AMD EPYC).", "r²SCAN and HSE06 levels of a strained layer in VASP, 2 runs (32 atoms): 1,792 to 1,945 s each on 16 vCPUs (AMD EPYC, Intel Xeon).", "r²SCAN levels of a strained layer, without and with spin–orbit coupling, in VASP, 2 runs (32 atoms): 892 to 1,044 s each on 16 vCPUs (AMD EPYC).", "r²SCAN relaxation of the superlattice in VASP (128 atoms): 4,665 s on 60 vCPUs (AMD EPYC)."]}